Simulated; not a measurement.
{"formula": "Pt3RhTe8", "space_group": "R-3m", "property": "relaxed structure and formation energy", "method": {"name": "r²SCAN+rVV10", "program": "our DFT code", "known_error": "On layered crystals in our tests, it missed measured formation enthalpies by 0.08 eV per atom and volumes by 1.9% on average. Its competing phases and elements may have used any of our builds. Put on one zero, their energies agreed within 0.13 meV per atom in nine of ten, but about one magnetic run in fifty ended in another state."}, "notes": ["A learned potential took the relaxation's first steps, and DFT finished it. No distortion of lower symmetry was looked for, except any that an order of spins or orbitals brings, so the crystal may be unstable against one.", "The values with spin–orbit coupling rest on a further run, with no atom moved. All the others leave it out. In our tests on six compounds, our DFT code and VASP differed by 0.01 eV per atom on average in the coupling's effect on the formation energy.", "The hull is built from a list of measured and predicted phases of these elements, in the same method. Most of those were relaxed by a learned potential and then loosely by DFT, which in a few left the potential's cell as it was.", "In our tests the cohesive energies of 22 transition metals missed by 0.4 eV per atom on average, and a compound carries its elements' errors in proportion.", "The states at the Fermi level are averaged over about 0.1 eV.", "A label such as Te1 counts that element's sites, in the structure's order.", "The formation energy is relative to fcc Pt, fcc Rh and trigonal Te."], "structure": {"cell": {"a": 7.935, "c": 17.825}, "sites": [["Pt", "9d", 0.5, 0, 0.5], ["Rh", "3b", 0, 0, 0.5], ["Te", "6c", 0, 0, 0.2439], ["Te", "18h", 0.1644, 0.8356, 0.5776]], "relaxed_in": "r²SCAN+rVV10", "before_relaxation": {"source": "a calculated one from the Alexandria database", "space_group": "R-3m", "cell": {"a": 8.048, "c": 18.102}, "sites": [["Pt", "9d", 0.5, 0, 0.5], ["Rh", "3b", 0, 0, 0.5], ["Te", "6c", 0, 0, 0.2422], ["Te", "18h", 0.1643, 0.8357, 0.5759]]}}, "values": {"formation_energy_eV_per_atom": -0.408, "energy_above_hull_meV_per_atom": 46, "cohesive_energy_eV_per_atom": 4.09, "band_gap_eV": 0.0, "states_at_fermi_level_per_eV_per_atom": 0.27, "unenhanced_sommerfeld_coefficient_mJ_per_K2_per_mol_of_atoms": 0.65, "density_g_per_cm3": 8.76, "volume_Å3_per_atom": 27.0, "magnetic_order": "none", "formation_energy_with_spin_orbit_eV_per_atom": -0.395, "band_gap_with_spin_orbit_eV": 0.0, "states_at_fermi_level_with_spin_orbit_per_eV_per_atom": 0.26, "dimensions_of_bonding": 2, "is_polar": false, "nearest_neighbours_Å": {"Rh–Te": 2.65, "Pt–Te": 2.67}, "neighbours": {"Pt": "6 Te (2 at 2.67 and 4 at 2.69 Å) [PtTe₆ octahedron, angles 83 to 97°]", "Rh": "6 Te at 2.65 Å [RhTe₆ octahedron, angles 85 to 95°]", "Te1": "3 Pt at 2.67 Å", "Te2": "1 Rh at 2.65 Å and 2 Pt at 2.69 Å"}, "shortest_distances_of_other_pairs_Å": {"Pt–Pt": 3.97, "Pt–Rh": 3.97}, "lowest_mixture_of_other_formulas": [{"formula": "Pt2RhTe6", "space_group": "P-31m", "share_of_atoms": 0.75, "formation_energy_eV_per_atom": -0.46, "structure_is_by_analogy": true}, {"formula": "PtTe2", "space_group": "P-3m1", "share_of_atoms": 0.25, "formation_energy_eV_per_atom": -0.427, "structure_is_from": "the Materials Project"}], "energy_above_that_mixture_meV_per_atom": 44}, "notes_on_the_results": {"notes": ["Through its 6 Te, Pt shares edges with 4 Pt and 2 Rh. Through its 6 Te, Rh shares edges with 6 Pt.", "The strongest bonds, judged by their lengths, form layers, and the shortest contact between those is Te–Te at 3.90 Å.", "The crystal lies 46 meV per atom above another structure of this formula, one built by analogy with a form of Pd₃RhTe₈, in space group C2/m. That structure has a formation energy of −0.454 eV per atom and 24.7 Å³ per atom, and is listed with 12 atoms in its primitive cell. On its own mesh of k-points, that structure's gap is zero in r²SCAN+rVV10.", "No lower state came from starting with parallel spins."]}, "run_times": {"relaxation_and_ground_state": ["The learned potential PET-MAD, first guess at the structure, which DFT may not use (12 atoms): 15 s on 4 vCPUs (Intel Xeon).", "Our DFT code, r²SCAN+rVV10 single point, 4 runs (12 atoms): from 18 s (98 k-points, light settings) to 28 s (98 k-points, spin-polarised, light settings) on 4 vCPUs (Intel Xeon), summing to 90 s.", "Our DFT code, r²SCAN+rVV10 relaxation, 2 runs (12 atoms): 17 s (5×5×5 k-mesh, 7 steps) and 23 s (7×7×7 k-mesh, 4 steps) on 16 vCPUs (Intel Xeon).", "Our DFT code, r²SCAN+rVV10 single point with band energies (12 atoms, 175 k-points, bands at 91 k-points): 12 s on 16 vCPUs (Intel Xeon).", "Our DFT code, r²SCAN+rVV10 single point with density of states (12 atoms, 4×4×4 k-mesh, 8×8×8 k-mesh for the density of states): 9 s on 16 vCPUs (Intel Xeon).", "Our DFT code, r²SCAN+rVV10+SOC single point with density of states (12 atoms, 4×4×4 k-mesh, 8×8×8 k-mesh for the density of states): 45 s on 16 vCPUs (Intel Xeon).", "Together these used 35 vCPU-minutes."]}}